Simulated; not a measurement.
{"formula": "HgPu(PO4)2", "space_group": "C2/m", "property": "band gap", "method": {"name": "HSE06, without phonons or spin–orbit coupling", "program": "dft", "known_error": "We have no test on such magnets, and in our tests on four magnetic dioxides of actinides HSE06 missed the measured gap by 0.3 eV on average."}, "notes": ["The least direct gap is taken within one spin.", "Spin–orbit coupling, which is left out, splits a partly filled f shell, and may change this gap markedly.", "Coordinates of k are in the reciprocal axes of the conventional cell.", "The remaining notes are on the crystal's structure and ground state.", "A partly filled 5f shell has several states in r²SCAN, and a calculation can end in one that is up to 0.1 eV per atom above the lowest, with another gap and another ranking of the magnetic orders.", "r²SCAN puts the filled 5f levels of plutonium too high and the empty ones too low, so the real gap may be much wider than r²SCAN's, as it was by 1.5 to 2 eV in our tests of three dioxides.", "r²SCAN can choose the wrong magnetic order, or give one to a crystal that really has none."], "caution": "The crystal's structure or ground state is in some doubt; see the notes after the results.", "structure": {"cell": {"a": 8.753, "b": 5.704, "c": 7.665, "beta": 100.92}, "sites": [["Hg", "2a", 0, 0, 0], ["Pu", "2c", 0, 0, 0.5], ["P", "4i", 0.328, 0, 0.2704], ["O", "4i", 0.2253, 0, 0.4119], ["O", "4i", 0.2323, 0, 0.0795], ["O", "8j", 0.0693, 0.2788, 0.7064]], "relaxed_in": "r²SCAN", "starting_structure": "a calculated one from the Alexandria database"}, "values": {"band_gap_eV": 2.93, "gap_type": "indirect", "valence_top_at": "zone-boundary point k = (0, 0, 0.5)", "conduction_bottom_at": "zone-boundary point k = (1, 0, 0)", "least_direct_gap_eV": 3.12, "least_direct_gap_at": "zone-boundary point k = (1, 0, −0.5)", "band_gap_with_spin_orbit_eV": null}, "ground_state": {"method": "r²SCAN", "program": "dft", "energy_above_hull_meV_per_atom": 0, "band_gap_eV": 1.16, "band_gap_with_spin_orbit_eV": 1.03, "magnetic_order": "ferromagnetic", "kind_of_order_is_decided_in_this_method": false}, "notes_on_the_results": {"notes": ["Both edges belong to the majority spin.", "HSE06 with spin–orbit coupling isn't set up here for magnets. The change that the coupling makes in r²SCAN would leave a gap of 2.80 eV, but what it does to this partly filled shell there needn't hold in HSE06.", "The remaining notes are on the crystal's structure and ground state.", "The ground state's moments on plutonium are the spins alone, without the orbital moments that spin–orbit coupling brings. The real moments on plutonium, and their order, may be quite different, or they may vanish.", "The magnetic order is undecided, since the lowest states are too close to rank with confidence.", "A run with spin–orbit coupling can settle in several states, so it was started both afresh and from the saved density of a run without the coupling. The start from the density gives the values with the coupling, since it ended 33 meV per Pu atom below the fresh start, which had a gap of 1.29 eV. These starts can't rule out a still lower state. Each run that read the density was on the DFT code, and its time includes a repeat of the run that saved it."]}, "run_times": {"this_property": ["HSE06 single point with band energies, 2 runs (12 atoms, 36 k-points, bands at 3 k-points, spin-polarised): 2.6 to 3.9 min each on 16 vCPUs.", "PBEsol+U single point, 2 runs (12 atoms, 18 k-points, spin-polarised): 5 to 17 s each on 4 vCPUs.", "PBEsol+U search for the lowest filling of the orbitals (12 atoms, 18 k-points, spin-polarised, light settings): 1.9 min on 4 vCPUs (Intel Xeon).", "Together these used 1.9 vCPU-hours."]}}